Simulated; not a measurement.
{"formula": "Li2SmHoTe4", "space_group": "P2/m", "property": "effective masses", "method": {"name": "r²SCAN+rVV10 without spin–orbit coupling or phonons, as the bare bands' conductivity masses, averaged over each edge's carriers at 300 K", "program": "Our DFT code and BoltzTraP2 26.3.1", "known_error": "We have no test with 4f electrons in the core, and in our tests against HSE06 with spin–orbit coupling, r²SCAN's mean masses were 8% off for the electrons of 12 semiconductors and 13% off for the holes of nine, which were mostly too light."}, "notes": ["A carrier's mass is the harmonic mean over directions.", "The distance to the next band is the least at one k-point, among the states within 0.1 eV of the edge.", "Spin–orbit coupling on its heavy atoms can change the masses markedly.", "Real 4f levels, which are left out, can lie within the gap, and then take the place of a band edge.", "Coordinates of k are in the reciprocal axes of the conventional cell.", "The remaining notes are on the crystal's structure and ground state.", "Sm and Ho are calculated as trivalent, with their 4f electrons held in the core, so those moments and levels are left out. Their PAW files are pslibrary's, regenerated with an added f projector that was set by agreement with VASP.", "Sm's empty 4f level may really lie below the conduction band, and narrow the gap.", "Without spin–orbit coupling, a narrow gap in r²SCAN+rVV10 of a compound of Sb, Te, Hg or Tl can be too wide as well as too narrow.", "With spin–orbit coupling a gap in r²SCAN+rVV10 is usually too narrow, so it needn't be nearer the real one than the gap without.", "The ground state's values with spin–orbit coupling are our DFT code's without it, plus the changes that VASP finds in r²SCAN, since our DFT code can't add it with our PAW files that hold 4f electrons in the core."], "caution": "The crystal's structure or ground state is in some doubt; see the notes after the results.", "values": {"electron_mass_mₑ": 0.41, "electron_masses_by_direction_mₑ": {"along b": 0.37, "at 7° from c": 0.39, "at 7° from the normal to the bc plane": 0.5}, "electron_density_of_states_mass_mₑ": 0.87, "effective_density_of_conduction_states_at_300_K_per_cm3": 2e+19, "conduction_bottom_at": "zone-boundary point k = (0.5, 0.5, −0.5)", "distance_to_the_next_conduction_band_eV": 0.02, "hole_mass_mₑ": 0.55, "hole_masses_by_direction_mₑ": {"normal to the bc plane": 0.26, "along c": 1.2, "along b": 1.3}, "hole_density_of_states_mass_mₑ": 1.4, "effective_density_of_valence_states_at_300_K_per_cm3": 4e+19, "valence_top_at": "Γ", "distance_to_the_next_valence_band_eV": 0.01}, "structure": {"cell": {"a": 7.454, "b": 4.343, "c": 7.526, "beta": 109.64}, "sites": [["Li", "1a", 0, 0, 0], ["Li", "1f", 0, 0.5, 0.5], ["Sm", "1e", 0.5, 0.5, 0], ["Ho", "1g", 0.5, 0, 0.5], ["Te", "2m", 0.242, 0, 0.742], ["Te", "2n", 0.2449, 0.5, 0.2535]], "relaxed_in": "r²SCAN+rVV10", "starting_structure": "a calculated one from the Alexandria database"}, "ground_state": {"method": "r²SCAN+rVV10", "program": "our DFT code", "energy_above_hull_meV_per_atom": 2, "magnetic_order_without_4f_moments": "none"}, "notes_on_the_results": {"notes": ["The conduction band comes within 0.02 eV of its bottom at Γ too.", "The remaining notes are on the crystal's structure and ground state.", "The ground state's band edges weren't searched for again with spin–orbit coupling, so its gap with that may be too wide."]}, "run_times": {"this_property": ["Our DFT code, r²SCAN+rVV10 single point with band energies, 5 runs (8 atoms, 48 k-points): from 6 s (bands at 72 k-points) to 16 s (bands at 261 k-points) on 16 vCPUs (Intel Xeon), summing to 53 s.", "Our DFT code, r²SCAN+rVV10 single point with band energies, 2 runs (8 atoms, 48 k-points): 10 s (bands at 1 k-point) and 16 s (bands at 24 k-points) on 4 vCPUs (Intel Xeon).", "BoltzTraP2, band interpolation and Boltzmann transport (8 atoms, 5 bands, 600 irreducible k-points): 25 s on 4 vCPUs (Intel Xeon).", "Together these used 18 vCPU-minutes."]}}